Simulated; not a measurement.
{"formula": "Rb2K5Au5O2", "space_group": "Immm", "property": "electric field gradients and quadrupole couplings", "method": {"name": "r²SCAN", "program": "dft", "known_error": "These runs use's own PAW data, which differ from the ground state's."}, "notes": ["The gradients are for atoms at rest. Vzz is the tensor's principal value of largest size. A coupling is the size of eQVzz/h, for the isotope's tabulated quadrupole moment Q (Stone, IAEA, INDC(NDS)-0833, 2021). A site's number counts its element's sites in the structure's order.", "Spin–orbit coupling is left out, which can move the gradients at and beside Au. In our tests it moved some heavy elements' by next to nothing, and Bi's in Bi₂Se₃ by over half.", "The remaining notes are on the crystal's structure and ground state.", "In an intermetallic compound, boride, carbide or silicide of a transition metal, the gap in r²SCAN can be too wide as well as too narrow.", "With spin–orbit coupling a gap in r²SCAN is usually too narrow, so it needn't be nearer the real one than the gap without."], "caution": "Some of these results are doubtful; see the notes after them.", "structure": {"cell": {"a": 5.578, "b": 9.077, "c": 15.9}, "sites": [["Rb", "4g", 0, 0.2839, 0], ["K", "2b", 0, 0.5, 0.5], ["K", "8l", 0, 0.2195, 0.3349], ["Au", "2c", 0.5, 0.5, 0], ["Au", "4i", 0, 0, 0.1608], ["Au", "4j", 0.5, 0, 0.2963], ["O", "4h", 0, 0.2215, 0.5]], "relaxed_in": "r²SCAN", "starting_structure": "a calculated one, made by putting other elements into a structure from the Materials Project or the Crystallography Open Database and relaxing it with the learned potential PET-OMat"}, "values": {"sites": {"Rb": {"Vzz_1e21_V_per_m2": -12.7, "asymmetry": 0.01, "isotope": "87Rb", "quadrupole_coupling_size_MHz": 41.1, "highest_NQR_line_MHz": 20.5}, "K1": {"Vzz_1e21_V_per_m2": -6.63, "asymmetry": 0.06, "isotope": "39K", "quadrupole_coupling_size_MHz": 9.67, "highest_NQR_line_MHz": 4.84}, "K2": {"Vzz_1e21_V_per_m2": -2.86, "asymmetry": 0.38, "isotope": "39K", "quadrupole_coupling_size_MHz": 4.17, "highest_NQR_line_MHz": 2.14}, "Au1": {"Vzz_1e21_V_per_m2": -58.7, "asymmetry": 0.01, "Vzz_axis": "along b (towards a neighbouring O)", "isotope": "197Au", "quadrupole_coupling_size_MHz": 776, "highest_NQR_line_MHz": 388}, "Au2": {"Vzz_1e21_V_per_m2": 5.95, "asymmetry": 0.9, "Vzz_axis": "along b", "isotope": "197Au", "quadrupole_coupling_size_MHz": 78.7, "highest_NQR_line_MHz": 44.3}, "Au3": {"Vzz_1e21_V_per_m2": 8.11, "asymmetry": 0.03, "Vzz_axis": "along b", "isotope": "197Au", "quadrupole_coupling_size_MHz": 107, "highest_NQR_line_MHz": 53.6}, "O": {"Vzz_1e21_V_per_m2": 11.0, "asymmetry": 0.13, "isotope": "17O", "quadrupole_coupling_size_MHz": 6.78, "highest_NQR_line_MHz": 2.03}}}, "ground_state": {"method": "r²SCAN", "program": "dft", "energy_above_hull_meV_per_atom": 27, "magnetic_order": "none"}, "notes_on_the_results": {"notes": ["By Löwdin's projections in the DFT code, Au1's d orbitals hold 9.53 electrons, and dxy + dx²−y² − (dxz + dyz)/2 − dz² is +0.44, with z along the axis of Vzz; Au2's d orbitals hold 9.94 electrons, and dxy + dx²−y² − (dxz + dyz)/2 − dz² is 0.00, with z along the axis of Vzz; Au3's d orbitals hold 9.95 electrons, and dxy + dx²−y² − (dxz + dyz)/2 − dz² is 0.00, with z along the axis of Vzz. These counts move charge from anions to cations, so they compare only between sites with like neighbours, and to about 0.03 electron. A positive imbalance makes Vzz more positive, but uneven p orbitals, which aren't counted, often outweigh it.", "The gradient at Au1, Au2 and Au3 is less sure than the known error says. Those of linear gold(I) were 11 to 38% too small, and those of square-planar gold(III) up to 1.9 mm/s off, most of all where the measured one is near zero.", "Where the asymmetry is near 1, Vzz's sign and axis say little."]}, "run_times": {"this_property": ["r²SCAN single point with electric field gradients (14 atoms, 96 k-points): 46 s on 4 vCPUs (Intel Xeon).", "r²SCAN single point (14 atoms, 96 k-points): 50 s on 4 vCPUs (Intel Xeon).", "Together these used 6.4 vCPU-minutes."]}}